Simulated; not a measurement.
{"material": "amorphous Ta₅₇La₃₅Ti₈ oxide", "family": "optical oxide films and glasses", "design": {"base": "Ta", "second": "Ti", "second_percent": 8, "third": "La", "third_percent": 35, "fourth": null, "fourth_percent": 0}, "nominal_atomic_percent": {"La": 11.25, "O": 67.85, "Ta": 18.33, "Ti": 2.57}, "method": "One cell of this glass, which learned potentials quenched from the melt and DFT then relaxed. One cell's values scatter about the glass's. Springs kept the hot anions from pairing. So fast a quench leaves more disorder than a real glass has, and the composition may really crystallise or unmix. VASP then calculated the cells in r²SCAN+rVV10 at one k-point, without spin. A cell counts as relaxed if no force is over 0.15 eV/Å. A learned potential proposes how the ions follow a strain or a field, and directions in which it slides are pinned. That can leave one cell's modulus a fifth too high. The moduli are Voigt's averages, an upper bound. Neighbours are counted within 1.32 times the cation's usual distance to its three nearest anions, and their means are over the cations. The mean bond length averages each kind of bond's median. The formation energy is from the elements' crystals and molecules, whose runs had their own cutoff and k-meshes, with no correction. The electrons' responses are plain r²SCAN's. The spectrum is of independent electrons on a finer mesh, with the empty bands raised by HSE06's shift. Tauc's line is fitted where α is 30,000 to 200,000 per cm, and no gap is given where it ends well below the cells' lowest transitions. The index is at 633 nm, from ε∞ in a finite field, with that spectrum's dispersion.", "check_against_measurements": {"summary": "Against measurements on dense films and bulk glasses of oxides and oxynitrides, this method's mean error, and its root-mean-square error in a change, were: density 1% low and 5% (45 cases); Young's modulus 18% low and 21% (29 cases); index 1% high and 3% (34 cases); dielectric constant κ 3% low and 37% (76 cases); Tauc gap 13% low and 23% (31 cases, and 1 with no value). Over amorphous materials of all sorts, they were 1% high and 2% for 50 bond lengths, and 1% high and 13% for 53 coordination numbers. No formation energy or thermal conductivity was compared.", "properties": {"density": {"bar": "met", "least_change_taken_as_resolved": "12%"}, "Young's modulus": {"bar": "missed, with an error in a change of 21% (23% among films), against a bar of 11% and 64% for predicting no change", "least_change_taken_as_resolved": "26%"}, "refractive index": {"bar": "missed, with an error in a change of 4.1% among films, against a bar of 3.5% and 19% for predicting no change", "least_change_taken_as_resolved": "7%"}, "dielectric constant κ": {"bar": "missed, with an error in a change of 37% (45% among films), against a bar of 15% and 90% for predicting no change", "least_change_taken_as_resolved": "57%"}, "Tauc gap": {"bar": "missed, with an error in a change of 23%, against a bar of 9% and 39% for predicting no change", "least_change_taken_as_resolved": "26%"}, "mean bond length": {"bar": "missed, with an error in a change of 2.7% among films, against a bar of 2% and 22% for predicting no change", "least_change_taken_as_resolved": "4%"}, "mean coordination number": {"bar": "missed, with an error in a change of 13% (15% among films), against a bar of 10% and 69% for predicting no change", "least_change_taken_as_resolved": "17%"}}}, "known_limit": "In the comparison with measurements, five of nine films with much La or Zr had a calculated κ of 1.6 to 1.8 times the measured one, though two of LaLuO₃ had a third too little. So a rise in κ that comes from adding either may not be real.", "atoms_in_the_cell": {"La": 11, "O": 70, "Ta": 19, "Ti": 3}, "density_g_per_cm3": 6.938, "youngs_modulus_gpa": 73.464, "mean_coordination": 6.333, "mean_bond_length_angstrom": 2.182, "formation_energy_ev_per_atom": -3.33, "bulk_modulus_gpa": 61.181, "shear_modulus_gpa": 28.258, "failures": [], "structure_from_the_learned_potential": {"cubic_cell_side_angstrom": 11.494, "positions_angstrom": {"La": [[5.509, 3.774, 9.383], [11.196, 1.941, 1.549], [5.398, 5.307, 4.605], [4.622, 10.518, 0.171], [7.981, 0.939, 7.235], [3.408, 9.022, 6.582], [7.121, 11.441, 2.587], [2.51, 11.335, 3.311], [9.372, 7.918, 7.96], [9.805, 4.372, 10.154], [7.02, 7.281, 0.721]], "O": [[1.978, 5.785, 10.211], [9.157, 8.275, 1.316], [6.525, 10.032, 4.522], [1.44, 9.983, 5.588], [1.194, 8.53, 3.499], [9.016, 0.345, 9.322], [10.337, 0.649, 6.68], [6.674, 8.814, 10.135], [8.901, 5.499, 7.958], [11.183, 6.161, 0.152], [7.948, 0.874, 4.744], [3.152, 7.673, 8.675], [4.498, 2.021, 7.653], [4.393, 7.118, 2.903], [0.98, 6.229, 4.487], [5.726, 8.197, 7.778], [10.364, 7.049, 5.795], [7.057, 5.159, 1.793], [8.068, 5.727, 5.219], [8.224, 8.412, 5.836], [7.211, 7.497, 3.337], [5.97, 9.394, 1.926], [1.172, 1.299, 5.962], [8.797, 6.761, 10.619], [4.247, 9.902, 9.27], [2.96, 11.464, 7.344], [0.329, 11.154, 2.638], [7.172, 11.067, 0.09], [10.187, 8.942, 3.99], [2.013, 6.643, 1.444], [10.062, 6.476, 3.16], [2.884, 9.573, 1.53], [7.866, 9.893, 7.842], [7.473, 2.313, 2.519], [5.561, 2.865, 0.451], [11.488, 9.057, 0.737], [6.061, 5.053, 7.066], [5.404, 6.074, 9.791], [3.743, 9.335, 4.054], [0.372, 3.611, 11.291], [9.22, 3.028, 6.082], [10.647, 2.566, 8.912], [0.236, 3.974, 5.238], [7.414, 3.036, 8.105], [9.311, 11.03, 1.94], [6.925, 3.463, 5.108], [2.756, 3.553, 5.966], [4.578, 8.091, 11.398], [4.625, 0.729, 1.947], [3.429, 6.075, 5.696], [0.521, 11.201, 8.581], [9.592, 3.919, 3.399], [7.391, 4.218, 10.61], [11.419, 7.572, 9.337], [3.052, 3.993, 0.615], [3.871, 1.079, 4.849], [10.857, 9.421, 6.684], [2.226, 1.87, 2.109], [1.184, 5.174, 7.742], [1.397, 7.524, 6.726], [5.434, 10.727, 6.802], [6.424, 0.206, 9.053], [10.412, 1.712, 4.115], [5.535, 7.851, 5.412], [0.655, 4.376, 2.255], [9.395, 9.286, 10.143], [11.193, 0.786, 11.18], [9.177, 3.149, 0.632], [4.021, 0.926, 10.206], [4.482, 3.587, 3.142]], "Ta": [[2.689, 7.998, 2.46], [10.613, 9.795, 2.255], [8.343, 2.61, 4.22], [7.328, 3.579, 0.908], [5.51, 8.671, 3.637], [1.489, 6.781, 8.726], [0.224, 8.333, 5.279], [7.794, 4.454, 6.874], [4.542, 0.178, 8.621], [1.445, 4.973, 0.413], [4.971, 7.85, 9.593], [1.827, 5.225, 5.94], [11.12, 4.996, 3.625], [7.822, 10.43, 9.979], [3.11, 1.683, 6.334], [6.592, 9.273, 6.487], [10.25, 7.797, 11.322], [8.781, 7.241, 4.408], [3.967, 2.597, 1.716]], "Ti": [[10.937, 2.179, 5.69], [10.803, 0.896, 9.481], [0.356, 11.066, 6.85]]}}, "structure_relaxed_by_dft": {"cubic_cell_side_angstrom": 11.424, "positions_angstrom": {"La": [[5.451, 3.76, 9.368], [11.095, 1.901, 1.55], [5.349, 5.256, 4.605], [4.567, 10.486, 0.152], [7.939, 0.962, 7.224], [3.425, 8.754, 6.47], [7.077, 11.371, 2.581], [2.51, 11.261, 3.332], [9.317, 7.887, 7.928], [9.728, 4.316, 10.065], [6.94, 7.146, 0.664]], "O": [[1.991, 5.726, 10.152], [9.089, 8.215, 1.313], [6.473, 9.953, 4.485], [1.494, 9.875, 5.536], [1.117, 8.537, 3.395], [8.972, 0.381, 9.293], [10.337, 0.637, 6.689], [6.582, 8.812, 10.122], [8.895, 5.501, 7.9], [11.089, 6.077, 0.129], [7.939, 0.836, 4.755], [3.117, 7.603, 8.61], [4.541, 2.04, 7.583], [4.365, 7.041, 2.844], [1.009, 6.251, 4.393], [5.675, 8.146, 7.741], [10.303, 6.953, 5.703], [7.013, 5.101, 1.864], [8.014, 5.644, 5.176], [8.171, 8.333, 5.802], [7.14, 7.406, 3.292], [5.935, 9.33, 1.875], [1.21, 1.319, 5.872], [8.724, 6.729, 10.498], [4.178, 9.844, 9.208], [2.903, 0.052, 7.282], [0.322, 11.113, 2.651], [7.105, 11.089, 0.121], [10.081, 8.887, 3.967], [1.968, 6.594, 1.411], [9.997, 6.431, 3.087], [2.821, 9.569, 1.485], [7.821, 9.849, 7.804], [7.427, 2.297, 2.551], [5.543, 2.816, 0.444], [0.009, 9.01, 0.695], [6.011, 5.037, 7.077], [5.377, 6.059, 9.785], [3.69, 9.198, 3.978], [0.361, 3.546, 11.204], [9.178, 3.036, 6.096], [10.676, 2.532, 8.812], [0.24, 4.008, 5.23], [7.427, 3.053, 8.164], [9.271, 10.988, 1.905], [6.861, 3.392, 5.169], [2.797, 3.629, 5.895], [4.462, 8.041, 11.362], [4.6, 0.717, 1.953], [3.413, 6.16, 5.693], [0.559, 11.05, 8.554], [9.544, 3.868, 3.361], [7.322, 4.307, 10.606], [11.321, 7.531, 9.312], [3.061, 3.942, 0.564], [3.913, 1.13, 4.778], [10.815, 9.367, 6.617], [2.197, 1.86, 2.124], [1.182, 5.092, 7.722], [1.333, 7.396, 6.678], [5.373, 10.67, 6.759], [6.369, 0.205, 9.011], [10.352, 1.713, 4.153], [5.497, 7.798, 5.382], [0.685, 4.313, 2.24], [9.318, 9.25, 10.097], [11.181, 0.74, 11.1], [9.105, 3.059, 0.589], [3.965, 0.967, 10.13], [4.44, 3.594, 3.126]], "Ta": [[2.664, 7.971, 2.395], [10.567, 9.731, 2.227], [8.306, 2.587, 4.24], [7.281, 3.544, 0.926], [5.497, 8.57, 3.563], [1.451, 6.718, 8.687], [0.203, 8.296, 5.189], [7.75, 4.437, 6.866], [4.47, 0.189, 8.538], [1.425, 4.919, 0.403], [4.894, 7.83, 9.558], [1.793, 5.279, 5.91], [11.062, 4.967, 3.59], [7.755, 10.414, 9.95], [3.142, 1.755, 6.254], [6.555, 9.231, 6.45], [10.18, 7.745, 11.246], [8.729, 7.169, 4.369], [3.926, 2.581, 1.711]], "Ti": [[10.905, 2.182, 5.719], [10.787, 0.861, 9.408], [0.45, 10.991, 6.816]]}}, "run_times": ["melt and quench on the learned potential PET-MAD-S 1.6 (with VASP's single points, to correct its pressure), 6 runs (99 to 103 atoms): 5,740 to 8,713 s each on 4 vCPUs (AMD EPYC, Intel Xeon).", "r²SCAN+rVV10 relaxation in VASP, 6 runs (99 to 103 atoms): 682 to 5,360 s each on 16 vCPUs (AMD EPYC, Intel Xeon).", "r²SCAN response to a field in VASP, 4 runs (99 to 103 atoms): 2,038 to 3,332 s each on 16 vCPUs (AMD EPYC, Intel Xeon).", "r²SCAN+rVV10 force constants in VASP, 4 runs (99 to 103 atoms): 922 to 2,161 s each on 16 vCPUs (AMD EPYC).", "r²SCAN+rVV10 elastic constants in VASP, 6 runs (99 to 103 atoms): 2,062 to 4,241 s each on 16 vCPUs (AMD EPYC).", "HSE06 levels in VASP, 4 runs (99 to 103 atoms): 428 to 599 s each on 16 vCPUs (AMD EPYC, Intel Xeon).", "r²SCAN optical spectrum in VASP, 4 runs (99 to 103 atoms): 873 to 2,032 s each on 16 vCPUs (AMD EPYC, Intel Xeon).", "r²SCAN response to a field in VASP (again, by damped steps, as the Born charges had missed their sum rule) (99 atoms): 2,439 s on 16 vCPUs (Intel Xeon)."]}